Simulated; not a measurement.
{"material": "amorphous SiO₂/largely crystalline HfO₂ with an oxide layer of 50% Bi and 50% Ca", "family": "dipole layers between amorphous silica and largely crystalline hafnia", "design": {"dopant": "Ca", "codopant": "Bi", "share": 50}, "added_cations_1e14_per_cm2": {"Bi": 3.63, "Ca": 3.63}, "method": "Learned potentials made this structure. NEP89 quenched the two films, and PET-MAD relaxed them, and then, with every mass set to 25 u, melted the middle of the stack at 5000 K, held it at 3200 K for 4.5 ps, cooled it to 1400 K in 9 ps and then to 100 K, and relaxed it. r²SCAN at 500 eV (PAW, Γ point, dipole correction) then relaxed it for up to 12 steps, towards 0.12 eV/Å. Atoms tagged 0 stayed where the potentials put them, and those tagged 2 moved as one body. The undoped stacks' and crystalline oxides' values were calculated beforehand in the DFT code, with the same PAW files. A threshold shift is the vacuum step of a blank, which is the same stack with a layer of HfO₂, less this stack's.", "check_against_measurements": "This method missed its check: for six elements, differences between mean shifts were 0.32 V off, where 0.25 was allowed and predicting no change gives 0.44. That supports a large change's direction, and not its size. The other quantities are unchecked. No measured shift was compared for Bi. No measured shift was compared for Ca.", "limits": "There is no silicon channel, gate metal or fixed charge, and the layer was put at the interface by hand. The potentials have no explicit long-range electrostatics. PET-MAD's energies favour large dipoles more than r²SCAN's do, so it probably exaggerates differences between layers. The slab's free faces can set its gap. The melt's height is fixed by an assumed volume for each oxide, which the added thickness mostly repeats.", "note": "This is one small glass. Its step scatters from glass to glass by 0.6 to 1.2 V, depending on the layer, so only the mean of many is a prediction. A state's shares are as the DFT code divides it among the atoms, and another division would give other shares.", "zero_of_the_shifts": "The blank only adds HfO₂ to HfO₂, which should shift nothing, yet its vacuum step lies 0.26 ± 0.05 V from that of the stack with no layer, for an unknown cause. So the zero of these shifts is unsure by about that much, and those from the blank were mostly more negative than the measured ones.", "threshold_shift_of_all_cells_V": {"mean": -0.897, "standard_error": 0.081, "cells": 127, "mean_from_the_stack_with_no_layer": -0.626}, "r2SCAN": {"vacuum_step_hafnia_less_silica_eV": -0.301, "slab_gap_eV": 3.442, "highest_filled_state_shares": {"O": 0.92, "Si": 0.0, "Hf": 0.03, "Ca": 0.04, "Bi": 0.01}, "lowest_empty_state_shares": {"O": 0.46, "Si": 0.01, "Hf": 0.06, "Ca": 0.02, "Bi": 0.45}, "threshold_shift_V": -1.219, "largest_force_left_eV_per_angstrom": 0.11, "dopants": {"Bi": {"effective_coordination_number": 3.19, "oxygen_bond_angstrom": 2.16, "share_of_its_oxygens_on_Si": 0.38, "share_of_its_oxygens_on_Hf": 0.46}, "Ca": {"effective_coordination_number": 4.96, "oxygen_bond_angstrom": 2.359, "share_of_its_oxygens_on_Si": 0.29, "share_of_its_oxygens_on_Hf": 0.65}}, "Si_O_Si_bridges": 44, "oxygens_on_one_Si": 8, "O_O_bonds": 0}, "structure_from_the_learned_potentials": {"cell_angstrom": [10.5, 10.5, 29.0], "elements": "O Si O Si O O O Si O O Si Si O O Si Si O Si O Si O O O O O O Si O O Si Si O Si O O O O O O O O O Si O Si Si Si Si O O O O O O O O Si Si O O O O Si Si O O Si O O O O Si O O Hf O Hf O O O O O O O Hf Hf O Hf O O O O O O O O O O O Hf O Hf O O O Hf Hf O Hf O Hf O O O O Hf O O O O O Hf Hf Hf O Hf O Hf O O O O O Hf Hf O Hf Hf Hf O Hf O Hf O Ca O Ca Bi Bi O O Ca Bi O O O Bi O O Ca O O", "tags": "100110101110011100010110001110011100100000011001011110001000101100111110121121111111111222122111222222212111222122212121222111112221211222211122111111111111111111", "positions_angstrom": [[8.621, 1.47, 10.476], [8.084, 5.656, 6.524], [2.458, 1.23, 7.72], [0.913, 1.444, 12.054], [3.926, 6.229, 9.917], [4.621, 7.228, 5.429], [2.59, 3.028, 9.743], [8.967, 0.831, 7.108], [0.865, 6.612, 14.571], [5.991, 7.682, 10.113], [3.076, 3.296, 11.25], [7.81, 8.662, 6.725], [7.625, 8.585, 8.359], [8.346, 6.519, 10.529], [2.913, 6.331, 11.183], [6.509, 9.052, 9.418], [8.011, 5.58, 8.152], [2.859, 3.557, 5.691], [8.404, 7.239, 6.197], [6.641, 6.893, 13.956], [5.014, 1.647, 7.167], [1.364, 9.931, 16.328], [10.238, 2.651, 12.028], [6.356, 9.006, 6.094], [0.539, 3.223, 7.889], [4.599, 8.04, 7.892], [6.105, 3.467, 10.705], [9.328, 4.155, 10.016], [3.289, 7.018, 12.593], [5.016, 5.669, 5.843], [3.93, 6.607, 8.319], [7.027, 9.884, 10.695], [1.212, 7.396, 9.113], [2.575, 4.792, 11.654], [9.648, 1.973, 6.16], [4.716, 5.544, 7.421], [1.001, 0.774, 10.523], [10.43, 6.488, 8.876], [6.643, 5.344, 5.759], [5.637, 10.237, 8.682], [2.336, 6.854, 8.076], [2.965, 3.714, 7.302], [6.07, 1.26, 8.314], [7.435, 3.297, 11.681], [6.751, 6.427, 10.818], [10.417, 3.417, 6.37], [4.815, 8.59, 6.363], [4.584, 8.691, 15.104], [9.85, 0.458, 8.403], [9.588, 9.621, 10.76], [8.163, 6.994, 14.458], [2.352, 2.251, 12.228], [1.623, 7.13, 10.658], [3.967, 4.629, 5.096], [7.546, 1.38, 7.666], [0.984, 8.976, 8.968], [8.363, 0.065, 11.294], [3.644, 0.997, 6.578], [3.87, 9.921, 6.148], [9.304, 4.615, 6.139], [4.692, 3.219, 11.508], [1.226, 3.705, 5.387], [9.096, 5.664, 9.373], [8.954, 2.945, 11.059], [8.76, 9.914, 6.32], [3.258, 1.998, 5.331], [0.123, 10.218, 9.626], [7.975, 0.297, 12.84], [6.035, 2.36, 9.522], [5.806, 5.815, 14.808], [0.784, 0.413, 13.249], [2.073, 2.758, 8.255], [10.463, 5.094, 18.051], [3.313, 9.194, 22.082], [8.524, 3.919, 18.329], [8.61, 7.806, 20.267], [1.561, 8.079, 22.368], [3.282, 7.804, 18.242], [3.474, 10.348, 18.094], [10.284, 7.885, 18.188], [1.524, 0.036, 19.745], [5.818, 1.661, 14.645], [5.133, 2.55, 20.245], [6.876, 2.585, 18.239], [3.337, 1.107, 19.788], [3.224, 6.425, 19.759], [5.09, 0.06, 20.043], [10.312, 0.166, 23.47], [8.56, 4.264, 23.896], [5.059, 4.263, 23.904], [5.068, 7.835, 20.199], [8.563, 1.458, 23.845], [1.563, 9.518, 23.894], [5.002, 5.328, 19.926], [4.874, 3.676, 16.522], [1.535, 7.819, 20.166], [10.31, 9.194, 22.081], [8.56, 9.516, 23.896], [5.06, 6.707, 23.847], [3.312, 5.414, 23.472], [10.308, 1.417, 21.886], [3.313, 0.163, 23.473], [1.558, 6.708, 23.839], [8.576, 2.59, 20.199], [1.557, 1.459, 23.843], [10.239, 1.234, 19.774], [10.388, 6.446, 19.705], [3.231, 5.071, 18.1], [6.811, 0.164, 23.473], [3.314, 3.944, 22.082], [8.559, 2.828, 22.37], [8.574, 0.022, 20.169], [6.807, 3.945, 22.083], [3.313, 1.417, 21.891], [5.062, 9.515, 23.9], [1.599, 3.76, 18.419], [6.806, 6.668, 21.891], [6.905, 7.773, 18.322], [6.808, 9.196, 22.081], [1.485, 2.562, 20.147], [10.311, 6.666, 21.886], [8.56, 8.079, 22.37], [6.81, 5.413, 23.475], [1.627, 9.156, 18.264], [1.55, 5.247, 19.989], [8.532, 9.114, 18.722], [6.694, 5.12, 18.098], [5.134, 9.123, 18.564], [1.564, 4.266, 23.896], [3.312, 6.667, 21.889], [5.064, 1.458, 23.849], [8.637, 4.289, 16.242], [8.562, 6.705, 23.84], [5.08, 3.767, 18.519], [6.796, 6.394, 19.77], [10.312, 3.942, 22.081], [5.061, 8.077, 22.372], [1.563, 2.828, 22.369], [10.312, 5.414, 23.47], [8.592, 5.32, 19.812], [6.845, 1.227, 19.777], [3.388, 2.504, 18.393], [5.06, 2.827, 22.373], [6.81, 1.419, 21.889], [4.905, 6.271, 16.802], [10.162, 2.538, 18.177], [1.669, 9.11, 14.223], [9.582, 6.238, 15.921], [2.734, 5.768, 14.243], [6.522, 6.467, 12.393], [5.827, 8.372, 14.032], [6.633, 3.671, 15.267], [0.086, 1.226, 16.238], [3.447, 7.503, 15.227], [5.256, 8.698, 16.54], [6.201, 5.004, 10.226], [5.781, 0.36, 13.145], [3.889, 10.03, 14.542], [1.657, 2.583, 16.494], [3.799, 1.611, 16.191], [6.884, 10.29, 18.272], [10.035, 10.451, 18.089]]}, "structure_after_r2SCAN": {"cell_angstrom": [10.5, 10.5, 29.0], "elements": "O Si O Si O O O Si O O Si Si O O Si Si O Si O Si O O O O O O Si O O Si Si O Si O O O O O O O O O Si O Si Si Si Si O O O O O O O O Si Si O O O O Si Si O O Si O O O O Si O O Hf O Hf O O O O O O O Hf Hf O Hf O O O O O O O O O O O Hf O Hf O O O Hf Hf O Hf O Hf O O O O Hf O O O O O Hf Hf Hf O Hf O Hf O O O O O Hf Hf O Hf Hf Hf O Hf O Hf O Ca O Ca Bi Bi O O Ca Bi O O O Bi O O Ca O O", "tags": "100110101110011100010110001110011100100000011001011110001000101100111110121121111111111222122111222222212111222122212121222111112221211222211122111111111111111111", "positions_angstrom": [[8.642, 1.493, 10.421], [8.084, 5.656, 6.524], [2.458, 1.23, 7.72], [0.955, 1.477, 12.004], [3.946, 6.224, 9.903], [4.621, 7.228, 5.429], [2.591, 3.09, 9.73], [8.967, 0.831, 7.108], [1.211, 6.892, 14.652], [5.995, 7.712, 10.12], [3.089, 3.365, 11.236], [7.81, 8.662, 6.725], [7.625, 8.585, 8.359], [8.365, 6.567, 10.499], [2.962, 6.369, 11.194], [6.53, 9.074, 9.435], [8.011, 5.58, 8.152], [2.859, 3.557, 5.691], [8.404, 7.239, 6.197], [6.924, 7.048, 13.857], [5.014, 1.647, 7.167], [1.842, 10.399, 16.276], [10.261, 2.665, 11.986], [6.356, 9.006, 6.094], [0.539, 3.223, 7.889], [4.599, 8.04, 7.892], [6.122, 3.51, 10.66], [9.333, 4.177, 10.002], [3.448, 7.106, 12.535], [5.016, 5.669, 5.843], [3.93, 6.607, 8.319], [7.067, 9.914, 10.69], [1.218, 7.394, 9.125], [2.611, 4.846, 11.688], [9.648, 1.973, 6.16], [4.716, 5.544, 7.421], [1.032, 0.816, 10.466], [10.43, 6.488, 8.876], [6.643, 5.344, 5.759], [5.637, 10.237, 8.682], [2.336, 6.854, 8.076], [2.965, 3.714, 7.302], [6.07, 1.26, 8.314], [7.441, 3.298, 11.642], [6.775, 6.458, 10.801], [10.417, 3.417, 6.37], [4.815, 8.59, 6.363], [5.011, 8.986, 14.961], [9.85, 0.458, 8.403], [9.621, 9.656, 10.767], [8.497, 7.065, 14.192], [2.387, 2.287, 12.185], [1.655, 7.139, 10.661], [3.967, 4.629, 5.096], [7.546, 1.38, 7.666], [0.984, 8.976, 8.968], [8.397, 0.105, 11.285], [3.644, 0.997, 6.578], [3.87, 9.921, 6.148], [9.304, 4.615, 6.139], [4.712, 3.285, 11.469], [1.226, 3.705, 5.387], [9.099, 5.68, 9.37], [8.97, 2.953, 11.027], [8.76, 9.914, 6.32], [3.258, 1.998, 5.331], [0.142, 10.23, 9.619], [8.043, 0.425, 12.813], [6.032, 2.379, 9.5], [6.12, 6.074, 14.852], [0.875, 0.443, 13.191], [2.073, 2.758, 8.255], [10.898, 5.574, 17.974], [3.782, 9.661, 22.01], [8.986, 4.362, 18.308], [9.061, 8.27, 20.181], [2.029, 8.547, 22.296], [3.753, 8.268, 18.171], [3.94, 10.82, 18.026], [10.762, 8.377, 18.138], [1.984, 0.499, 19.675], [6.031, 2.083, 14.604], [5.602, 2.997, 20.176], [7.341, 3.028, 18.167], [3.799, 1.558, 19.739], [3.685, 6.893, 19.696], [5.56, 0.51, 19.956], [10.78, 0.634, 23.398], [9.029, 4.731, 23.825], [5.528, 4.731, 23.832], [5.547, 8.309, 20.11], [9.031, 1.926, 23.774], [2.032, 9.985, 23.822], [5.466, 5.805, 19.85], [5.284, 4.056, 16.523], [2.011, 8.288, 20.09], [10.779, 9.661, 22.009], [9.028, 9.983, 23.824], [5.529, 7.174, 23.775], [3.781, 5.881, 23.401], [10.777, 1.884, 21.814], [3.782, 0.63, 23.401], [2.027, 7.175, 23.767], [9.043, 3.055, 20.114], [2.026, 1.927, 23.771], [10.708, 1.697, 19.717], [10.843, 6.922, 19.636], [3.687, 5.541, 18.04], [7.28, 0.632, 23.401], [3.782, 4.411, 22.01], [9.028, 3.296, 22.299], [9.036, 0.478, 20.092], [7.276, 4.412, 22.011], [3.781, 1.884, 21.819], [5.53, 9.982, 23.828], [2.054, 4.237, 18.373], [7.274, 7.135, 21.819], [7.368, 8.224, 18.216], [7.277, 9.663, 22.009], [1.93, 3.028, 20.094], [10.779, 7.134, 21.814], [9.028, 8.547, 22.298], [7.278, 5.88, 23.403], [2.104, 9.609, 18.216], [2.003, 5.714, 19.918], [8.997, 9.58, 18.641], [7.176, 5.564, 18.043], [5.602, 9.586, 18.463], [2.032, 4.733, 23.824], [3.781, 7.134, 21.817], [5.533, 1.925, 23.777], [9.1, 4.644, 16.179], [9.031, 7.172, 23.768], [5.538, 4.214, 18.484], [7.268, 6.87, 19.701], [10.781, 4.409, 22.009], [5.53, 8.544, 22.3], [2.031, 3.296, 22.297], [10.781, 5.881, 23.398], [9.06, 5.784, 19.761], [7.305, 1.67, 19.706], [3.812, 2.975, 18.374], [5.529, 3.294, 22.301], [7.278, 1.886, 21.817], [5.367, 6.723, 16.814], [10.655, 3.002, 18.116], [1.998, 9.362, 14.272], [9.868, 6.616, 15.852], [3.091, 6.035, 14.343], [6.586, 6.452, 12.373], [6.184, 8.538, 13.9], [7.038, 3.986, 15.309], [0.539, 1.69, 16.205], [3.814, 7.855, 15.157], [5.662, 9.132, 16.405], [6.239, 5.038, 10.182], [5.878, 0.872, 13.045], [4.31, 10.302, 14.324], [2.112, 3.061, 16.402], [4.192, 2.045, 16.219], [7.345, 10.751, 18.18], [10.488, 10.94, 18.012]]}, "run_times": ["melt and quench of 2 cells with the learned potential PET-MAD, 64 runs (162 atoms): 3,067 to 6,773 s each on 4 vCPUs (AMD EPYC, Intel Xeon).", "r²SCAN relaxation, 128 runs (162 atoms): 112 to 903 s each on 16 vCPUs (AMD EPYC, Intel Xeon).", "HSE06 single point, 4 runs (162 atoms): 463 to 796 s each on 16 vCPUs (AMD EPYC)."]}